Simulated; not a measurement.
{"formula": "LiAgMnCl6", "space_group": "P-31c", "property": "refractive index and optical absorption", "method": {"name": "r²SCAN+U by independent particles, moved to HSE06's gap, without excitons, local fields, phonons or spin–orbit coupling", "program": "dft", "known_error": "We have no test on magnets, and in our tests on 54 other crystals with direct gaps over 1.2 eV, it missed the refractive index measured below the gap by 3% on average."}, "notes": ["HSE06 can hold up moments and open a false gap in a compound that is really a metal, as many with one d electron or a mixed valence are.", "The onsets share the error of HSE06's gap. In our tests on 44 magnetic insulators of 3d metals, HSE06 missed the measured gap, mostly an edge of absorption, by 0.7 eV on average, and was usually too wide.", "Coordinates of k are in the reciprocal axes of the conventional cell.", "The remaining notes are on the crystal's structure and ground state.", "In our tests on five chlorides and bromides, the gap in r²SCAN with a U was up to 1.5 eV too narrow.", "r²SCAN+U can choose the wrong magnetic order, or give one to a crystal that really has none."], "caution": "Some of these results are doubtful; see the notes after them.", "values": {"refractive_index_at_long_wavelengths": 3.01, "electronic_permittivity": 9.07, "refractive_index_at_589_nm": 1.39, "refractive_index_at_589_nm_by_polarisation": {"across c": 1.53, "along c": 1.07}, "birefringence_at_long_wavelengths": 0.138, "birefringence_at_589_nm": 0.455, "abbe_number": null, "onset_of_direct_absorption_at_1_per_μm_eV": 1.01, "onset_above_band_gap_eV": 0.06, "onset_of_direct_absorption_at_10_per_μm_eV": 1.12, "direct_absorption_at_589_nm_per_μm": 19, "efficiency_of_an_ideal_solar_cell_0.5_μm_thick_by_direct_absorption_percent": 28.8}, "structure": {"cell": {"a": 6.222, "c": 11.49}, "sites": [["Li", "2c", "1/3", "2/3", 0.25], ["Ag", "2b", 0, 0, 0], ["Mn", "2d", "2/3", "1/3", 0.25], ["Cl", "12i", 0.0239, 0.3653, 0.6333]], "relaxed_in": "r²SCAN+U (U = 1.7 eV on Mn)", "starting_structure": "a calculated one from the Alexandria database"}, "ground_state": {"method": "r²SCAN+U", "program": "dft", "energy_above_hull_meV_per_atom": 33, "magnetic_order": "ferromagnetic", "kind_of_order_is_decided_in_this_method": false}, "notes_on_the_results": {"notes": ["Every transition is moved up by 0.69 eV, which makes the least direct gap 0.99 eV, as in HSE06. The band gap in HSE06 is 0.94 eV, and without phonons nothing is absorbed between the two.", "The transition across r²SCAN+U's least direct gap, at a point near k = (0.57, −0.14, 0.29), is weak: its Kane energy 2|p|²/m is 0.02 eV, as a mean over polarisations (0.03 across c and 0.00 along c). No transition at that point up to 3.0 eV higher has a mean Kane energy of 1 eV.", "The polarisations' onsets lie close together: their spread, from where one reaches 1 per μm to where all do, is 0.02 eV.", "Up to 8 eV, the mean ε₂, smoothed by 0.1 eV, has peaks of 16 at 1.4 eV, 3.4 at 3.1 eV and 2.9 at 5.0 eV.", "Light of 589 nm lies above the direct gap, so the index there is the real part of a complex one, which we haven't tested and which can change fast with the wavelength. The mean index rises by 0.5081 from 656 to 486 nm, for an Abbe number of 0.8, which doesn't count, since the crystal absorbs at or near those wavelengths.", "Sunlight (AM1.5G) offers 51.4 mA/cm² above the band gap of 0.94 eV, of which a film 500 nm thick on a mirror, with no reflection at its front, absorbs 47.9. With only the radiative loss of a perfect absorber with that gap, a film's efficiency would be 28.8%. That is as uncertain as the absorption near the edge.", "The shift exceeds the gap that it corrects, so the strength of the absorption near the edge is uncertain. Where that absorption is strong, the index is uncertain too, even at long wavelengths. In a magnet one shift for all transitions is crude, and those within an ion's own shell, which colour many such crystals, are missing.", "The remaining notes are on the crystal's structure and ground state.", "The magnetic order is undecided, since the lowest states are too close to rank with confidence.", "The gap depends on the order: in r²SCAN+U and on the same k-points, another state, with opposed spins and no net moment, has a gap that is 0.14 eV wider."]}, "run_times": {"this_property": ["HSE06 single point with band energies, 2 runs (18 atoms, 32 k-points, spin-polarised): 66 s (bands at 4 k-points) and 84 s (bands at 20 k-points) on 16 vCPUs (AMD EPYC).", "HSE06 single point with band energies (18 atoms, 32 k-points, bands at 4 k-points, spin-polarised): 1.7 min on 32 vCPUs (Intel Xeon).", "PBEsol+U single point, 6 runs (18 atoms, 12 k-points, spin-polarised): 8 to 16 s each on 4 vCPUs (Intel Xeon), summing to 74 s.", "PBEsol+U search for the lowest filling of the orbitals (18 atoms, 12 k-points, spin-polarised, light settings): 28 s on 4 vCPUs (Intel Xeon).", "r²SCAN+U single point with independent-particle optics (18 atoms, 144 k-points, 165 bands, k·p interpolation between the k-points, spin-polarised): 48 s on 16 vCPUs (AMD EPYC).", "r²SCAN+U single point with independent-particle optics (18 atoms, 144 k-points, 1 k-point for the optics, 33 empty bands, spin-polarised): 44 s on 16 vCPUs (AMD EPYC).", "Together these used 2.1 vCPU-hours."]}}